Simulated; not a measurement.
{"formula": "Pd2Pt", "space_group": "P-3m1", "property": "relaxed structure and formation energy", "method": {"name": "r²SCAN", "program": "dft", "known_error": "On alloys and other crystals with few anions or none in our tests, it missed measured formation enthalpies by 0.05 eV per atom and volumes by 1.5% on average. Its competing phases and elements may have used any of our builds. Put on one zero, their energies agreed within 0.13 meV per atom in nine of ten, but about one magnetic run in fifty ended in another state."}, "notes": ["A learned potential took the relaxation's first steps, and DFT finished it. No distortion of lower symmetry was looked for, except any that an order of spins or orbitals brings, so the crystal may be unstable against one.", "The values with spin–orbit coupling rest on a further run, with no atom moved and the spins started along c. All the others leave it out.", "The hull is built from a list of measured and predicted phases of these elements, in the same method. Most of those were relaxed by a learned potential and then loosely by DFT, which in a few left the potential's cell as it was.", "In our tests the cohesive energies of 22 transition metals missed by 0.4 eV per atom on average, and a compound carries its elements' errors in proportion.", "The states at the Fermi level are averaged over about 0.1 eV.", "The formation energy is relative to fcc Pd (ferromagnetic in r²SCAN, unlike the real metal; the moments lower that metal by about 10 meV per Pd atom) and fcc Pt.", "Our list of phases has no other structure of this formula, so none was compared."], "caution": "Some of these results are doubtful; see the notes after them.", "structure": {"cell": {"a": 2.765, "c": 6.821}, "sites": [["Pd", "2d", "1/3", "2/3", 0.335], ["Pt", "1a", 0, 0, 0]], "relaxed_in": "r²SCAN", "before_relaxation": {"source": "a calculated one from the Alexandria database", "space_group": "P-3m1", "cell": {"a": 2.79, "c": 6.865}, "sites": [["Pd", "2d", "1/3", "2/3", 0.3348], ["Pt", "1a", 0, 0, 0]]}}, "values": {"formation_energy_eV_per_atom": -0.023, "energy_above_hull_meV_per_atom": 9, "cohesive_energy_eV_per_atom": 4.65, "band_gap_eV": 0.0, "states_at_fermi_level_per_eV_per_atom": 1.5, "unenhanced_sommerfeld_coefficient_mJ_per_K2_per_mol_of_atoms": 3.55, "density_g_per_cm3": 14.99, "volume_Å3_per_atom": 15.06, "magnetic_order": "ferromagnetic", "kind_of_order_is_decided_in_this_method": true, "net_moment_μB_per_formula_unit": 1.2, "formation_energy_with_spin_orbit_eV_per_atom": -0.027, "band_gap_with_spin_orbit_eV": 0.0, "states_at_fermi_level_with_spin_orbit_per_eV_per_atom": 1.62, "dimensions_of_bonding": 3, "is_polar": false, "nearest_neighbours_Å": {"Pd–Pd": 2.76, "Pt–Pt": 2.77}, "neighbours": {"Pd": "9 Pd (3 at 2.76 and 6 at 2.77 Å) and 3 Pt at 2.79 Å [cuboctahedron]", "Pt": "6 Pt at 2.77 Å and 6 Pd at 2.79 Å [cuboctahedron]"}, "lowest_mixture_of_other_formulas": [{"formula": "Pd5Pt3", "space_group": "R-3m", "share_of_atoms": 0.667, "formation_energy_eV_per_atom": -0.035, "structure_is_from": "Alexandria"}, {"formula": "Pd3Pt", "space_group": "Cmmm", "share_of_atoms": 0.333, "formation_energy_eV_per_atom": -0.026, "structure_is_by_analogy": true}], "energy_above_that_mixture_meV_per_atom": 9}, "notes_on_the_results": {"notes": ["The relaxed crystal is itself among the listed phases, one from Alexandria.", "DFT often gives a metal weak moments that the real one lacks, so this one's may not be real.", "Spin–orbit coupling takes its largest spin moment from 0.41 to 0.25 μB."]}, "run_times": {"relaxation_and_ground_state": ["The learned potential PET-MAD, first guess at the structure, which DFT may not use (3 atoms): 9 s on 4 vCPUs (Intel Xeon).", "r²SCAN single point, 15 runs: from 7 s (3 atoms, 243 k-points, spin-polarised) to 23 s (6 atoms, 480 k-points, spin-polarised, light settings) on 4 vCPUs, summing to 3.1 min.", "r²SCAN relaxation, 2 runs (3 atoms): 6 s (882 k-points, spin-polarised, 4 steps) and 13 s (4,608 k-points, 8 steps) on 16 vCPUs (AMD EPYC).", "r²SCAN relaxation (3 atoms, 4,608 k-points, spin-polarised, 6 steps): 58 s on 4 vCPUs (Intel Xeon 6975P-C).", "r²SCAN single point with band energies (3 atoms, 4,608 k-points, bands at 449 k-points, spin-polarised): 39 s on 4 vCPUs (Intel Xeon 6975P-C).", "r²SCAN single point with density of states (3 atoms, 3,087 k-points, spin-polarised): 5 s on 16 vCPUs (AMD EPYC).", "r²SCAN+SOC single point with density of states (3 atoms, 3,087 k-points): 55 s on 4 vCPUs (AMD EPYC 9R45).", "Together these used 30 vCPU-minutes."]}}